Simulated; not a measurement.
{"formula": "In2Se3", "space_group": "I4_1/amd", "property": "spin–orbit splittings at the band edges", "method": {"name": "r²SCAN with spin–orbit coupling", "program": "dft", "known_error": "In our tests on 11 semiconductors with no atom heavier than tellurium, r²SCAN's split-off energies were typically 5% under the measured ones (in Carrier and Wei, arXiv:cond-mat/0403409), while its gaps are usually too narrow, and its spin splittings have had only one test against measurement (Sakano et al., arXiv:1205.3005)."}, "notes": ["The bands, and so the gap, were made self-consistent with spin–orbit coupling, with no atom moved.", "The crystal has an inversion, which with time reversal keeps every level twofold, so no band's spins are split.", "Coordinates of k are in the reciprocal axes of the conventional cell."], "caution": "The crystal's structure or ground state is in some doubt; see the notes after the results.", "structure": {"origin_choice": 2, "cell": {"a": 8.008, "c": 33.854}, "sites": [["In", "8c", 0, 0, 0], ["In", "8e", 0, 0.25, 0.2046], ["In", "16h", 0, 0.0231, 0.6671], ["Se", "16h", 0, 0.0049, 0.0793], ["Se", "16h", 0, 0.0082, 0.7488], ["Se", "16h", 0, 0.0239, 0.4134]], "relaxed_in": "r²SCAN+rVV10", "starting_structure": "a guess, made by putting other elements into another crystal's structure, and relaxing or resizing it with learned potentials"}, "values": {"r²SCAN_gap_without_the_coupling_eV": 0.72, "r²SCAN_gap_with_the_coupling_eV": 0.71, "valence_top_at": "near k = (0.5, 0, 0.17)", "conduction_bottom_at": "Γ", "valence_spin_splitting_meV": 0, "valence_spin_splitting_coefficient_α_eV_Å": 0, "conduction_spin_splitting_meV": 0, "conduction_spin_splitting_coefficient_α_eV_Å": 0}, "measured": ["Measured on In2Se3 (phase not stated): band gap 1.3 eV (indirect, bulk).", "Measured on In2Se3 (phase not stated): band gap 1.29 eV (indirect).", "Measured on In2Se3 (phase not stated): band gap 1.3 eV."], "ground_state": {"method": "r²SCAN+rVV10", "program": "dft", "energy_above_hull_meV_per_atom": 0, "magnetic_order": "none"}, "notes_on_the_results": {"notes": ["Without the coupling, neither edge is a threefold level that lies clear of the other bands, so no split-off energy is given.", "The remaining notes are on the crystal's structure and ground state.", "At its size, the gap in r²SCAN+rVV10 is typically 20 to 40% too narrow, by our tests, and can be under half the real one."]}, "run_times": {"this_property": ["r²SCAN single point (40 atoms, 9 k-points): 22 s on 4 vCPUs (Intel Xeon).", "r²SCAN single point (40 atoms, 75 k-points): 25 s on 16 vCPUs (Intel Xeon).", "r²SCAN single point with band energies, 2 runs (40 atoms, 25 k-points): 40 s (bands at 15 k-points) and 41 s (bands at 27 k-points) on 16 vCPUs (Intel Xeon).", "r²SCAN+SOC single point with band energies (40 atoms, 25 k-points, with a search for the band edges over many further k-points): 92 s on 16 vCPUs (Intel Xeon).", "Together these used 54 vCPU-minutes."]}}